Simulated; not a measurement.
{"formula": "BaY4Si5O17", "space_group": "P2_1/m", "property": "point defect", "of": {"defect": "Y on Ba's site"}, "method": {"name": "r²SCAN supercell at one k-point, searched from several starting structures in PBEsol, relaxed in VASP, given its energies by single points in our DFT code, corrected for its size, and set against HSE06's band edges", "program": "VASP 6.6.1 for the supercells' structures, with our DFT code for their energies, our DFT code for the band edges and the permittivity, our DFT code for the search for higher spins, and pydefect 0.10.1 for the correction", "known_error": "This sort of defect wasn't checked systematically, but donors' levels deeper than 0.1 eV were 0.4 eV from measured ones on average, and anion vacancies' 0.6 eV; formation energies were 0.5 eV off for Schottky and Frenkel pairs, nearly all in halides, and a like calculation of neutral oxygen vacancies was 0.8 eV off. All those tests but the oxygen vacancies' had VASP's energies for the supercells, and not our DFT code's. For those energies the cells weren't relaxed again in our DFT code, which would usually change the energies only slightly. A capture's relaxation and emission peak are more sensitive to that."}, "notes": ["Charges from +1 to −1 were calculated, in a supercell of 162 atoms whose images lie 10.0 Å apart. There, at one mean-value k-point, away from Γ, VASP relaxed ten defect structures with PBEsol, and then, with r²SCAN, the best at each charge that the defect held. A relaxation stops, often at its first step in the second functional, once it is predicted to gain under 4 meV more in the first or 8 meV in the second, and that gain is counted. One that runs out of steps may have up to 50 meV left. The size correction (after Kumagai and Oba) uses a static permittivity of 8.8 to 10.8 by axis.", "The remaining notes are on the crystal's structure and ground state.", "The gap in r²SCAN is typically 20 to 30% too narrow, by our tests."], "structure": {"cell": {"a": 5.542, "b": 19.794, "c": 6.881, "beta": 106.65}, "sites": [["Ba", "2e", 0.2433, 0.25, 0.3107], ["Y", "4f", 0.3011, 0.0389, 0.6182], ["Y", "4f", 0.3523, 0.6584, 0.0185], ["Si", "2e", 0.0644, 0.25, 0.7807], ["Si", "4f", 0.1968, 0.0608, 0.0956], ["Si", "4f", 0.2284, 0.6358, 0.4927], ["O", "2a", 0, 0, 0], ["O", "2e", 0.3559, 0.25, 0.9186], ["O", "2e", 0.8665, 0.25, 0.9142], ["O", "4f", 0.0184, 0.1837, 0.6304], ["O", "4f", 0.0437, 0.1284, 0.1151], ["O", "4f", 0.1031, 0.5635, 0.5188], ["O", "4f", 0.3624, 0.6735, 0.703], ["O", "4f", 0.3696, 0.0732, 0.9412], ["O", "4f", 0.3741, 0.0342, 0.3131], ["O", "4f", 0.4194, 0.6295, 0.3516]], "relaxed_in": "r²SCAN", "starting_structure": "a calculated one from the Materials Project"}, "values": {"host_band_gap_eV": 6.64, "stable_charges": [1, 0, -1], "transition_levels": [{"charges": "+1/0", "above_valence_band_eV": 5.75, "below_conduction_band_eV": 0.89}, {"charges": "0/-1", "above_valence_band_eV": 6.23, "below_conduction_band_eV": 0.41}], "formation_energy_with_fermi_level_at_valence_band_top_eV": {"+1": -3.09, "0": 2.66, "-1": 8.89}, "formation_energy_with_fermi_level_in_mid_gap_eV": 0.23, "growth_for_these_energies": {"favours_the_defect": "most", "chemical_potentials_from_elements_at_0_K_eV": {"Y": -2.98, "Ba": -2.53}, "in_equilibrium_with": ["elemental Si", "solid Y₂Si₂O₇ from the Materials Project", "solid BaY₂Si₃O₁₀ from the Materials Project", "solid Y₂SiO₅ from the Materials Project"]}, "opposite_growth": {"chemical_potentials_from_elements_at_0_K_eV": {"Y": -8.32, "Ba": -6.09}, "in_equilibrium_with": ["O₂ gas at 1000 K and 1 bar", "solid Y₂Si₂O₇ from the Materials Project", "solid BaY₂Si₃O₁₀ from the Materials Project"], "adds_to_formation_energy_eV": 1.78}, "unpaired_electrons": {"+1": 0, "0": 1, "-1": 2}, "capture_of_a_carrier": {"charge_before": 0, "captures": "hole", "zero_phonon_line_eV": 5.75, "relaxation_energy_eV": 0.9, "mean_phonon_energy_meV": 71, "huang_rhys_factor": 12.7, "classical_barrier_to_nonradiative_capture_eV": 6.5, "emission_peak_if_radiative_eV": 4.84, "emission_width_at_300_K_eV": 0.64}}, "ground_state": {"method": "r²SCAN", "program": "our DFT code", "energy_above_hull_meV_per_atom": 0, "magnetic_order": "none"}, "notes_on_the_results": {"notes": ["Aligned by the mean electrostatic potential, HSE06's valence-band top lies 0.81 eV below r²SCAN's, and its conduction-band bottom 0.28 eV above r²SCAN's, whose gap is 5.56 eV with the supercell's settings. Unless it is said below, a deep level stays put while those edges move, so its depth changes by that edge's shift.", "The formation energies and levels are from single points in our DFT code with r²SCAN, at the same k-point, on the structures that VASP relaxed: the perfect cell's and the defect's at charges of +1, 0 and −1. The elements' energies are our DFT code's too, as the chemical potentials are. The structures, the spins, the orbitals that decide which states count and the relaxation that follows a capture are VASP's. So are r²SCAN's own gap and band edges above, and the energy by which the perfect crystal traps a carrier, which therefore compares only roughly with the energies here.", "At a charge of +1, it has 6 O at 2.27 to 2.56 Å, where Ba had 8 O at 2.68 to 3.11 Å (of which 2 O are now 3.66 Å away), and lies 0.6 Å off the site. At a charge of 0, with one unpaired electron and 75% of the atoms' spin on one Y, it has 6 O at 2.35 to 2.74 Å, where Ba had 8 O at 2.68 to 3.11 Å (of which 2 O are now 3.63 Å away), and lies 0.5 Å off the site. At a charge of −1, with two unpaired electrons and 51% of the atoms' spin on one Y, it has 6 O at 2.40 to 2.79 Å, where Ba had 8 O at 2.68 to 3.11 Å (of which 2 O are now 3.67 Å away), and lies 0.6 Å off the site.", "Where a closed shell's last filled and first empty orbitals lay close in energy and were at least partly localised, our DFT code relaxed it in r²SCAN both without spin and as a triplet. For the charge of −1, where they lay 0.28 eV apart, the triplet was then relaxed in VASP too, and there it lies 0.67 eV lower than the closed shell, and so takes its place. No state with opposed spins and no net moment was sought.", "At a charge of 0 the defect can capture a hole from the valence-band top, which frees 5.75 eV. The atoms then move, by 2.0 amu^½ Å in mass-weighted distance, and give 0.90 eV to phonons, so the emission peaks at 4.84 eV. Of that relaxation, 0.26 eV is the correction for the cell's size, mostly for the ions' polarisation beyond it. The motion and its forces are only those within the cell. By the forces that set off that motion, the phonons' mean energy is 71 meV, and so the Huang–Rhys factor is 13. That makes the band 0.60 eV wide at half its height in the cold, and 0.64 eV at 300 K. The two states' parabolas cross 6.5 eV up, which is the classical barrier to capture without light. Any error in HSE06's gap passes into these energies. Stiff modes rule the phonons' mean energy, so the Huang–Rhys factor is a lower bound. The hole is taken from its band's edge, though by this method it first traps itself in this crystal, by 1.13 eV, which would lower the zero-phonon line by as much. In our tests in GaN, this method's emission peaks were 0.15 to 0.9 eV too low.", "O₂ is taken as no richer than at 1000 K and 1 bar, and all else is at 0 K. With the Fermi level less than 3.09 eV above the valence-band top its energy is below zero, so it would form until it had pushed the Fermi level back.", "By this method, the last electron at a charge of −1 is bound hardly more deeply, if at all, than one that traps itself in the perfect crystal, which gains 0.44 eV with its self-interaction avoided. So it may belong or pass to the host, and that charge may not be stable. Each charge's spin was chosen at a k-point that splits degenerate levels, and in PBEsol unless another came close there or a triplet was run as above, so a higher one may be the true one. Only the nearest neighbours are listed, so longer bonds may be left out. Where Y has a partly filled d shell, its levels are less sure, since r²SCAN misplaces such a shell. HSE06 often makes so wide a gap too narrow, by a few tenths of an eV or, in the widest, by over 2 eV, so levels may lie further from one edge or both than is given, and one just inside the true gap may be missed. The edges' error also passes into the formation energies of charged states, and of those with a shallow or localised carrier."]}, "run_times": {"this_property": ["Our DFT code, r²SCAN single point (54 atoms, 12 k-points): 11 s on 16 vCPUs (AMD EPYC).", "Our DFT code, r²SCAN single point, 4 runs (162 atoms, 1 k-point): from 98 s to 7.4 min (spin-polarised) on 4 vCPUs (Intel Xeon), summing to 15 min.", "Our DFT code, HSE06 single point with band energies (54 atoms, 10 k-points, bands at 2 k-points): 4.4 min on 32 vCPUs (AMD EPYC).", "Our DFT code, r²SCAN single point with band energies (54 atoms, 24 k-points, bands at 4 k-points): 20 s on 16 vCPUs (AMD EPYC).", "Our DFT code, r²SCAN DFPT Γ-point phonons, permittivity and Born charges with their ground state (54 atoms, 12 k-points, further k-points of its own for the field's response): 5.2 min on 16 vCPUs (AMD EPYC).", "pydefect, finite-size charge corrections, 14 runs: 3 to 6 s each on 4 vCPUs, summing to 48 s.", "Our DFT code, r²SCAN relaxation of a supercell's atoms, to compare its spins (162 atoms, 1 k-point, 6 steps): 8.9 min on 4 vCPUs (Intel Xeon).", "Our DFT code, r²SCAN relaxation of a supercell's atoms, to compare its spins (162 atoms, 1 k-point, spin-polarised, 6 steps): 10 min on 16 vCPUs (Intel Xeon).", "Its runs, timed or not, include those on the perfect crystal, and any on an element, but not those behind its hull of competing phases."]}}